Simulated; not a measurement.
{"formula": "Cu3NiTi8S16", "space_group": "R3m", "property": "relaxed structure and formation energy", "method": {"name": "r²SCAN", "program": "dft", "known_error": "On magnetic metals in our tests, it missed measured formation enthalpies by 0.08 eV per atom and volumes by 2% on average. Its competing phases and elements may have used any of our builds. Put on one zero, their energies agreed within 0.13 meV per atom in nine of ten, but about one magnetic run in fifty ended in another state."}, "notes": ["A learned potential took the relaxation's first steps, and DFT finished it. No distortion of lower symmetry was looked for, except any that an order of spins or orbitals brings, so the crystal may be unstable against one.", "The hull is built from a list of measured and predicted phases of these elements, in the same method. Most of those were relaxed by a learned potential and then loosely by DFT, which in a few left the potential's cell as it was.", "In our tests the cohesive energies of 22 transition metals missed by 0.4 eV per atom on average, and a compound carries its elements' errors in proportion.", "The states at the Fermi level are averaged over about 0.1 eV.", "A label such as Cu1 counts that element's sites, in the structure's order.", "Our list of phases has no other structure of this formula, so none was compared.", "Without a U, r²SCAN can turn an insulating sulfide or selenide with moments into a metal, as r²SCAN did GaV₄S₈ in our tests, though most such metals had no gap in HSE06 either."], "caution": "Some of these results are doubtful; see the notes after them.", "structure": {"cell": {"a": 7.038, "c": 34.482}, "sites": [["Cu", "3a", 0, 0, 0], ["Cu", "3a", 0, 0, 0.1245], ["Cu", "3a", 0, 0, 0.4992], ["Ni", "3a", 0, 0, 0.6246], ["Ti", "3a", 0, 0, 0.3094], ["Ti", "3a", 0, 0, 0.814], ["Ti", "9b", 0.1682, 0.8318, 0.3949], ["Ti", "9b", 0.1688, 0.8312, 0.8965], ["S", "3a", 0, 0, 0.1896], ["S", "3a", 0, 0, 0.4343], ["S", "3a", 0, 0, 0.6878], ["S", "3a", 0, 0, 0.9349], ["S", "9b", 0.1598, 0.8402, 0.7696], ["S", "9b", 0.1646, 0.8354, 0.2701], ["S", "9b", 0.1726, 0.8274, 0.5217], ["S", "9b", 0.1739, 0.8261, 0.0209]], "relaxed_in": "r²SCAN", "before_relaxation": {"source": "a guess, made by putting other elements into another crystal's structure, and relaxing or resizing it with learned potentials", "space_group": "R3m", "cell": {"a": 7.05, "c": 34.562}, "sites": [["Cu", "3a", 0, 0, 0], ["Cu", "3a", 0, 0, 0.1245], ["Cu", "3a", 0, 0, 0.4992], ["Ni", "3a", 0, 0, 0.6248], ["Ti", "3a", 0, 0, 0.3091], ["Ti", "3a", 0, 0, 0.8144], ["Ti", "9b", 0.168, 0.832, 0.3948], ["Ti", "9b", 0.1689, 0.8311, 0.8967], ["S", "3a", 0, 0, 0.1896], ["S", "3a", 0, 0, 0.4341], ["S", "3a", 0, 0, 0.6882], ["S", "3a", 0, 0, 0.935], ["S", "9b", 0.1594, 0.8406, 0.7697], ["S", "9b", 0.1642, 0.8358, 0.2701], ["S", "9b", 0.1728, 0.8272, 0.5218], ["S", "9b", 0.1739, 0.8261, 0.0208]]}}, "values": {"formation_energy_eV_per_atom": -1.355, "energy_above_hull_meV_per_atom": 0, "cohesive_energy_eV_per_atom": 4.96, "band_gap_eV": 0.0, "states_at_fermi_level_per_eV_per_atom": 0.49, "unenhanced_sommerfeld_coefficient_mJ_per_K2_per_mol_of_atoms": 1.16, "density_g_per_cm3": 3.86, "volume_Å3_per_atom": 17.61, "magnetic_order": "ferrimagnetic", "kind_of_order_is_decided_in_this_method": false, "net_moment_μB_per_formula_unit": 2.16, "dimensions_of_bonding": 3, "is_polar": true, "nearest_neighbours_Å": {"Ni–S": 2.18, "Cu–S": 2.24, "Ti–S": 2.42}, "neighbours": {"Cu1, Cu2 and Cu3": "4 S at 2.24 Å [CuS₄ tetrahedron]", "Ni": "4 S at 2.18 Å [NiS₄ tetrahedron]", "Ti1, Ti2, Ti3 and Ti4": "6 S at 2.42 to 2.48 Å [TiS₆ octahedron, angles 85 to 93°]", "S1, S2, S4, S5, S7 and S8": "1 Cu at 2.24 Å and 3 Ti at 2.42 to 2.48 Å", "S3 and S6": "1 Ni at 2.18 Å and 3 Ti at 2.42 to 2.45 Å"}, "shortest_distances_of_other_pairs_Å": {"Ti–Ti": 3.4}, "lowest_mixture_of_other_formulas": [{"formula": "CuTi2S4", "space_group": "Fd-3m", "share_of_atoms": 0.75, "formation_energy_eV_per_atom": -1.359, "structure_is_from": "the Materials Project"}, {"formula": "NiTi2S4", "space_group": "Cm", "share_of_atoms": 0.25, "formation_energy_eV_per_atom": -1.343, "structure_is_by_analogy": true}], "energy_above_that_mixture_meV_per_atom": 0}, "notes_on_the_results": {"notes": ["Through its 4 S, each Cu shares corners with 12 Ti. Through its 4 S, Ni shares corners with 12 Ti. Through its 6 S, each Ti shares edges with 6 Ti, and corners with 3 to 6 Cu and 0 to 3 Ni.", "The formation energy is relative to fcc Cu, ferromagnetic fcc Ni, ω-Ti (lower in r²SCAN than its usual form) and orthorhombic S₈.", "The relaxed crystal is itself among the listed phases, one built by analogy with a form of Cu₃NiCr₈S₁₆.", "The magnetic order is undecided, since the lowest states are too close to rank with confidence. DFT often gives a metal weak moments that the real one lacks, so this one's may not be real."]}, "run_times": {"relaxation_and_ground_state": ["The learned potential PET-OMat, first guess at the structure, which DFT may not use (28 atoms): 9 s on 4 vCPUs (AMD EPYC).", "r²SCAN single point (28 atoms, 25 k-points, spin-polarised): 88 s on 4 vCPUs (Intel Xeon).", "r²SCAN single point, 74 runs: from 9 s (28 atoms, 108 k-points, light settings) to 2.1 min (28 atoms, 108 k-points, spin-polarised, light settings) on 16 vCPUs, summing to 62 min.", "r²SCAN relaxation (28 atoms, 108 k-points, spin-polarised, 6 steps): 94 s on 16 vCPUs (Intel Xeon).", "r²SCAN single point with band energies (28 atoms, 196 k-points, bands at 68 k-points, spin-polarised): 1.7 min on 16 vCPUs (AMD EPYC).", "Together these used 18 vCPU-hours."]}}